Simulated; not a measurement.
{"material": "amorphous Ta₀.₈Al₀.₂O₂.₃ on 4H-SiC", "family": "amorphous insulators on GaN and silicon carbide", "design": {"channel": "4H-SiC", "host": "Ta", "guest": "Al", "share": 0.2, "nitrogen": 0}, "what": "one periodic stack of amorphous Ta₀.₈Al₀.₂O₂.₃ and 4H-SiC(0001), with two interfaces", "formula": "Al6Ta24C120H24O81Si120", "method": "Quenched from the melt with the learned potential PET-MAD, and partly relaxed in r²SCAN with the channel's inner planes held. The barriers use this stack's line-up, HSE06 edges for the channel, and dielectric-dependent PBE0 edges for the vibrating glass. The channel is two mirrored halves, whose backs are capped with hydrogen and face each other across a gap.", "check_against_measurements": {"summary": "Barriers for holes were compared with 18 photoemission values from three groups, mostly of simple oxides on GaN. A change of insulator within one group's values was 0.63 eV off, against 1.03 eV for predicting no change, but among the metal oxides alone it was hardly better than predicting no change. Barriers for electrons failed the same check (1.6 eV off, no better than no change), and oxynitrides, the interface's own dipole and the other properties are unchecked.", "properties": {"barrier for holes": {"bar": "missed, with an error in a change of 0.63 eV, where 0.5 was allowed and predicting no change gives 1.03", "least_change_taken_as_resolved": "0.65 eV"}}, "failed": {"barrier for electrons": "an error in a change of 1.63 eV, against a bar of 0.50 and 1.60 for predicting no change"}}, "known_limit": "Against 12 measured cases on GaN and SiC, ten of this method's conduction edges were within about 0.8 eV, as often high as low. MgO's was about 3 eV too low, and that of an oxide of Al and Ti 1.5 eV too high. So a change in the barrier for electrons between insulators was no better than predicting none.", "caveats": ["By our own rule, a cell is partly crystallised if its cations' strongest Bragg peak is over half a perfect crystal's. Glassy ones have 0.15 to 0.4 of it, and some lie between.", "The hybrid's gaps of these glasses can miss those of real films by about 2 eV either way. Silica's is 9.9 eV against a measured 8.9 (Afanas'ev and Stesmans, 2000), and MgO's barriers on GaN are 2.3 eV for holes and 0.1 for electrons, against a measured 1.2 and 2.8 (Supardan and colleagues, 2019)."], "quench_ps": 13.8, "partly_crystallised": false, "strongest_bragg_peak_of_the_cations": 0.274, "barriers_ev": {"electrons": 0.122, "holes": 2.413}, "r2scan_gap_at_one_k_point_ev": 2.135, "largest_force_left_ev_angstrom": 0.118, "structure_from_learned_potential": {"lattice_angstrom": [[9.228, 5.328, 0.0], [-9.228, 5.328, 0.0], [0.0, 0.0, 45.95]], "sites_fractional": [["Si", 0.9978, 0.5048, 0.5971], ["Si", 0.1683, 0.8432, 0.5968], ["Si", 0.0009, 0.0079, 0.5969], ["Si", 0.1664, 0.3376, 0.594], ["Si", 0.3267, 0.6677, 0.5955], ["Si", 0.3346, 0.1718, 0.596], ["Si", 0.4977, 0.5079, 0.598], ["Si", 0.6639, 0.8363, 0.598], ["Si", 0.5083, 0.0094, 0.5977], ["Si", 0.6667, 0.3398, 0.5949], ["Si", 0.8317, 0.667, 0.5979], ["Si", 0.8362, 0.1737, 0.5951], ["C", 0.1634, 0.6722, 0.5833], ["C", 0.3383, 0.0056, 0.5832], ["C", 0.1672, 0.1698, 0.5819], ["C", 0.3326, 0.5048, 0.5819], ["C", 0.4976, 0.8363, 0.5836], ["C", 0.4989, 0.3404, 0.5833], ["C", 0.6675, 0.671, 0.5838], ["C", 0.8317, 0.0026, 0.5834], ["C", 0.6693, 0.1731, 0.5821], ["C", 0.8345, 0.505, 0.5823], ["C", 0.998, 0.8376, 0.5842], ["C", 0.0003, 0.3402, 0.5819], ["Si", 0.1659, 0.6676, 0.5418], ["Si", 0.3346, 0.0007, 0.542], ["Si", 0.1667, 0.1667, 0.5413], ["Si", 0.3338, 0.5009, 0.5413], ["Si", 0.4996, 0.8339, 0.5421], ["Si", 0.4995, 0.3349, 0.5419], ["Si", 0.6669, 0.6674, 0.5424], ["Si", 0.8328, 0.9997, 0.542], ["Si", 0.6668, 0.1674, 0.5414], ["Si", 0.8339, 0.501, 0.5415], ["Si", 0.9991, 0.8339, 0.5423], ["Si", 0.9997, 0.3348, 0.5412], ["C", 0.1667, 0.5, 0.528], ["C", 0.3333, 0.8333, 0.528], ["C", 0.1667, 1.0, 0.528], ["C", 0.3333, 0.3333, 0.528], ["C", 0.5, 0.6667, 0.528], ["C", 0.5, 0.1667, 0.528], ["C", 0.6667, 0.5, 0.528], ["C", 0.8333, 0.8333, 0.528], ["C", 0.6667, 1.0, 0.528], ["C", 0.8333, 0.3333, 0.528], ["C", 0.0, 0.6667, 0.528], ["C", 0.0, 0.1667, 0.528], ["Si", 0.1667, 0.5, 0.4868], ["Si", 0.3333, 0.8333, 0.4868], ["Si", 0.1667, 1.0, 0.4868], ["Si", 0.3333, 0.3333, 0.4868], ["Si", 0.5, 0.6667, 0.4868], ["Si", 0.5, 0.1667, 0.4868], ["Si", 0.6667, 0.5, 0.4868], ["Si", 0.8333, 0.8333, 0.4868], ["Si", 0.6667, 1.0, 0.4868], ["Si", 0.8333, 0.3333, 0.4868], ["Si", 0.0, 0.6667, 0.4868], ["Si", 0.0, 0.1667, 0.4868], ["C", 0.1667, 0.6667, 0.4731], ["C", 0.3333, 0.0, 0.4731], ["C", 0.1667, 0.1667, 0.4731], ["C", 0.3333, 0.5, 0.4731], ["C", 0.5, 0.8333, 0.4731], ["C", 0.5, 0.3333, 0.4731], ["C", 0.6667, 0.6667, 0.4731], ["C", 0.8333, 0.0, 0.4731], ["C", 0.6667, 0.1667, 0.4731], ["C", 0.8333, 0.5, 0.4731], ["C", 0.0, 0.8333, 0.4731], ["C", 0.0, 0.3333, 0.4731], ["Si", 0.1667, 0.6667, 0.432], ["Si", 0.3333, 0.0, 0.432], ["Si", 0.1667, 0.1667, 0.432], ["Si", 0.3333, 0.5, 0.432], ["Si", 0.5, 0.8333, 0.432], ["Si", 0.5, 0.3333, 0.432], ["Si", 0.6667, 0.6667, 0.432], ["Si", 0.8333, 0.0, 0.432], ["Si", 0.6667, 0.1667, 0.432], ["Si", 0.8333, 0.5, 0.432], ["Si", 0.0, 0.8333, 0.432], ["Si", 0.0, 0.3333, 0.432], ["C", 1.0, 0.5, 0.4184], ["C", 0.1667, 0.8333, 0.4184], ["C", 0.0, 0.0, 0.4184], ["C", 0.1667, 0.3333, 0.4184], ["C", 0.3333, 0.6667, 0.4184], ["C", 0.3333, 0.1667, 0.4184], ["C", 0.5, 0.5, 0.4184], ["C", 0.6667, 0.8333, 0.4184], ["C", 0.5, 1.0, 0.4184], ["C", 0.6667, 0.3333, 0.4184], ["C", 0.8333, 0.6667, 0.4184], ["C", 0.8333, 0.1667, 0.4184], ["Si", 1.0, 0.5, 0.3772], ["Si", 0.1667, 0.8333, 0.3772], ["Si", 0.0, 0.0, 0.3772], ["Si", 0.1667, 0.3333, 0.3772], ["Si", 0.3333, 0.6667, 0.3772], ["Si", 0.3333, 0.1667, 0.3772], ["Si", 0.5, 0.5, 0.3772], ["Si", 0.6667, 0.8333, 0.3772], ["Si", 0.5, 1.0, 0.3772], ["Si", 0.6667, 0.3333, 0.3772], ["Si", 0.8333, 0.6667, 0.3772], ["Si", 0.8333, 0.1667, 0.3772], ["C", 0.1667, 0.6667, 0.3635], ["C", 0.3333, 0.0, 0.3635], ["C", 0.1667, 0.1667, 0.3635], ["C", 0.3333, 0.5, 0.3635], ["C", 0.5, 0.8333, 0.3635], ["C", 0.5, 0.3333, 0.3635], ["C", 0.6667, 0.6667, 0.3635], ["C", 0.8333, 0.0, 0.3635], ["C", 0.6667, 0.1667, 0.3635], ["C", 0.8333, 0.5, 0.3635], ["C", 0.0, 0.8333, 0.3635], ["C", 0.0, 0.3333, 0.3635], ["H", 0.1667, 0.6667, 0.3402], ["H", 0.3333, 0.0, 0.3402], ["H", 0.1667, 0.1667, 0.3402], ["H", 0.3333, 0.5, 0.3402], ["H", 0.5, 0.8333, 0.3402], ["H", 0.5, 0.3333, 0.3402], ["H", 0.6667, 0.6667, 0.3402], ["H", 0.8333, 0.0, 0.3402], ["H", 0.6667, 0.1667, 0.3402], ["H", 0.8333, 0.5, 0.3402], ["H", 0.0, 0.8333, 0.3402], ["H", 0.0, 0.3333, 0.3402], ["Si", 0.9998, 0.5029, 0.9993], ["Si", 0.1662, 0.8385, 0.9981], ["Si", 0.005, 0.0098, 0.9983], ["Si", 0.1716, 0.3352, 0.0006], ["Si", 0.3342, 0.6657, 0.0007], ["Si", 0.3348, 0.17, 0.0003], ["Si", 0.5015, 0.5037, 0.9991], ["Si", 0.6645, 0.8346, 0.9996], ["Si", 0.4973, 0.9973, 0.0002], ["Si", 0.6649, 0.3341, 0.0014], ["Si", 0.8296, 0.6721, 0.9986], ["Si", 0.8327, 0.1702, 0.9987], ["C", 0.1664, 0.6695, 0.0123], ["C", 0.3331, 0.0011, 0.0134], ["C", 0.1683, 0.1695, 0.015], ["C", 0.335, 0.5014, 0.0144], ["C", 0.4994, 0.8333, 0.0143], ["C", 0.5016, 0.3375, 0.0137], ["C", 0.6657, 0.6695, 0.0137], ["C", 0.833, 0.0031, 0.012], ["C", 0.6655, 0.1665, 0.0134], ["C", 0.8335, 0.5045, 0.0129], ["C", 0.9988, 0.837, 0.0121], ["C", 0.0011, 0.3358, 0.0126], ["Si", 0.1664, 0.6673, 0.0542], ["Si", 0.3329, 0.9999, 0.0545], ["Si", 0.1668, 0.1669, 0.055], ["Si", 0.3339, 0.5, 0.055], ["Si", 0.5001, 0.8332, 0.0549], ["Si", 0.5, 0.3343, 0.0547], ["Si", 0.6665, 0.6671, 0.0546], ["Si", 0.8335, 0.0007, 0.054], ["Si", 0.6663, 0.1662, 0.0547], ["Si", 0.8335, 0.5014, 0.0545], ["Si", 0.9998, 0.8342, 0.0539], ["Si", 0.0001, 0.3335, 0.0543], ["C", 0.1667, 0.5, 0.0684], ["C", 0.3333, 0.8333, 0.0684], ["C", 0.1667, 1.0, 0.0684], ["C", 0.3333, 0.3333, 0.0684], ["C", 0.5, 0.6667, 0.0684], ["C", 0.5, 0.1667, 0.0684], ["C", 0.6667, 0.5, 0.0684], ["C", 0.8333, 0.8333, 0.0684], ["C", 0.6667, 1.0, 0.0684], ["C", 0.8333, 0.3333, 0.0684], ["C", 0.0, 0.6667, 0.0684], ["C", 0.0, 0.1667, 0.0684], ["Si", 0.1667, 0.5, 0.1096], ["Si", 0.3333, 0.8333, 0.1096], ["Si", 0.1667, 1.0, 0.1096], ["Si", 0.3333, 0.3333, 0.1096], ["Si", 0.5, 0.6667, 0.1096], ["Si", 0.5, 0.1667, 0.1096], ["Si", 0.6667, 0.5, 0.1096], ["Si", 0.8333, 0.8333, 0.1096], ["Si", 0.6667, 1.0, 0.1096], ["Si", 0.8333, 0.3333, 0.1096], ["Si", 0.0, 0.6667, 0.1096], ["Si", 0.0, 0.1667, 0.1096], ["C", 0.1667, 0.6667, 0.1233], ["C", 0.3333, 0.0, 0.1233], ["C", 0.1667, 0.1667, 0.1233], ["C", 0.3333, 0.5, 0.1233], ["C", 0.5, 0.8333, 0.1233], ["C", 0.5, 0.3333, 0.1233], ["C", 0.6667, 0.6667, 0.1233], ["C", 0.8333, 0.0, 0.1233], ["C", 0.6667, 0.1667, 0.1233], ["C", 0.8333, 0.5, 0.1233], ["C", 0.0, 0.8333, 0.1233], ["C", 0.0, 0.3333, 0.1233], ["Si", 0.1667, 0.6667, 0.1644], ["Si", 0.3333, 0.0, 0.1644], ["Si", 0.1667, 0.1667, 0.1644], ["Si", 0.3333, 0.5, 0.1644], ["Si", 0.5, 0.8333, 0.1644], ["Si", 0.5, 0.3333, 0.1644], ["Si", 0.6667, 0.6667, 0.1644], ["Si", 0.8333, 0.0, 0.1644], ["Si", 0.6667, 0.1667, 0.1644], ["Si", 0.8333, 0.5, 0.1644], ["Si", 0.0, 0.8333, 0.1644], ["Si", 0.0, 0.3333, 0.1644], ["C", 1.0, 0.5, 0.178], ["C", 0.1667, 0.8333, 0.178], ["C", 0.0, 0.0, 0.178], ["C", 0.1667, 0.3333, 0.178], ["C", 0.3333, 0.6667, 0.178], ["C", 0.3333, 0.1667, 0.178], ["C", 0.5, 0.5, 0.178], ["C", 0.6667, 0.8333, 0.178], ["C", 0.5, 1.0, 0.178], ["C", 0.6667, 0.3333, 0.178], ["C", 0.8333, 0.6667, 0.178], ["C", 0.8333, 0.1667, 0.178], ["Si", 1.0, 0.5, 0.2192], ["Si", 0.1667, 0.8333, 0.2192], ["Si", 0.0, 0.0, 0.2192], ["Si", 0.1667, 0.3333, 0.2192], ["Si", 0.3333, 0.6667, 0.2192], ["Si", 0.3333, 0.1667, 0.2192], ["Si", 0.5, 0.5, 0.2192], ["Si", 0.6667, 0.8333, 0.2192], ["Si", 0.5, 1.0, 0.2192], ["Si", 0.6667, 0.3333, 0.2192], ["Si", 0.8333, 0.6667, 0.2192], ["Si", 0.8333, 0.1667, 0.2192], ["C", 0.1667, 0.6667, 0.2329], ["C", 0.3333, 0.0, 0.2329], ["C", 0.1667, 0.1667, 0.2329], ["C", 0.3333, 0.5, 0.2329], ["C", 0.5, 0.8333, 0.2329], ["C", 0.5, 0.3333, 0.2329], ["C", 0.6667, 0.6667, 0.2329], ["C", 0.8333, 0.0, 0.2329], ["C", 0.6667, 0.1667, 0.2329], ["C", 0.8333, 0.5, 0.2329], ["C", 0.0, 0.8333, 0.2329], ["C", 0.0, 0.3333, 0.2329], ["H", 0.1667, 0.6667, 0.2562], ["H", 0.3333, 0.0, 0.2562], ["H", 0.1667, 0.1667, 0.2562], ["H", 0.3333, 0.5, 0.2562], ["H", 0.5, 0.8333, 0.2562], ["H", 0.5, 0.3333, 0.2562], ["H", 0.6667, 0.6667, 0.2562], ["H", 0.8333, 0.0, 0.2562], ["H", 0.6667, 0.1667, 0.2562], ["H", 0.8333, 0.5, 0.2562], ["H", 0.0, 0.8333, 0.2562], ["H", 0.0, 0.3333, 0.2562], ["O", 0.7735, 0.0215, 0.8562], ["O", 0.8497, 0.1775, 0.6308], ["Ta", 0.3621, 0.6567, 0.7653], ["Ta", 0.3831, 0.8352, 0.7032], ["O", 0.1168, 0.3275, 0.8309], ["Ta", 0.6217, 0.8926, 0.8221], ["O", 0.333, 0.1766, 0.9657], ["O", 0.1997, 0.4875, 0.919], ["O", 0.8623, 0.1088, 0.6806], ["O", 0.4945, 0.6667, 0.9227], ["O", 0.7447, 0.2955, 0.6766], ["Ta", 0.2172, 0.0184, 0.6603], ["O", 0.5971, 0.5267, 0.8256], ["O", 0.673, 0.3531, 0.6299], ["O", 0.3074, 0.3302, 0.9173], ["O", 0.2197, 0.9081, 0.8773], ["O", 0.5471, 0.0348, 0.6328], ["O", 0.5726, 0.9931, 0.6928], ["O", 0.641, 0.8283, 0.6334], ["Ta", 0.1994, 0.2018, 0.8229], ["O", 0.6014, 0.9504, 0.9092], ["O", 0.813, 0.8944, 0.9145], ["O", 0.7046, 0.2693, 0.8477], ["O", 0.4346, 0.7087, 0.6829], ["O", 0.8286, 0.1916, 0.9628], ["Al", 0.1902, 0.4262, 0.7127], ["O", 0.9996, 0.5123, 0.6335], ["Ta", 0.7907, 0.7983, 0.7575], ["Ta", 0.801, 0.0488, 0.8952], ["Ta", 0.5508, 0.566, 0.8636], ["O", 0.2293, 0.5778, 0.7332], ["O", 0.4908, 0.9724, 0.9648], ["O", 0.3436, 0.9943, 0.6824], ["Ta", 0.6403, 0.2863, 0.8853], ["O", 0.9804, 0.4912, 0.963], ["O", 0.1674, 0.1613, 0.6781], ["O", 0.5019, 0.5155, 0.9634], ["Ta", 0.037, 0.1973, 0.6587], ["Ta", 0.1691, 0.3782, 0.887], ["O", 0.6116, 0.3069, 0.7921], ["O", 0.155, 0.3341, 0.6291], ["O", 0.2295, 0.8389, 0.729], ["Ta", 0.2885, 0.9097, 0.8417], ["O", 0.5178, 0.3637, 0.8734], ["Ta", 0.1073, 0.509, 0.8279], ["Al", 0.3425, 0.496, 0.9428], ["O", 0.9756, 0.7422, 0.9137], ["O", 0.826, 0.6411, 0.6337], ["Ta", 0.1562, 0.8661, 0.9209], ["O", 0.1728, 0.8655, 0.6321], ["Ta", 0.5567, 0.4533, 0.7869], ["O", 0.4791, 0.9528, 0.8422], ["O", 0.3541, 0.3275, 0.8009], ["O", 0.0453, 0.8807, 0.6836], ["Ta", 0.9628, 0.1726, 0.7633], ["Ta", 0.4632, 0.8286, 0.9361], ["Ta", 0.7751, 0.4849, 0.6615], ["O", 0.8821, 0.2859, 0.7737], ["Ta", 0.541, 0.5064, 0.7176], ["O", 0.1854, 0.7164, 0.83], ["Al", 0.1899, 0.1767, 0.9465], ["O", 0.3423, 0.6557, 0.9652], ["O", 0.0478, 0.1181, 0.793], ["O", 0.1891, 0.0625, 0.9167], ["O", 0.0155, 0.0343, 0.6326], ["O", 0.6529, 0.8278, 0.9636], ["O", 0.7548, 0.4329, 0.9124], ["O", 0.6255, 0.4881, 0.6829], ["O", 0.4606, 0.8238, 0.74], ["O", 0.3302, 0.1625, 0.6314], ["O", 0.6661, 0.711, 0.7258], ["Al", 0.1523, 0.5671, 0.6571], ["O", 0.6729, 0.3298, 0.9654], ["O", 0.4578, 0.7852, 0.7981], ["O", 0.5961, 0.7522, 0.8508], ["O", 0.229, 0.2117, 0.8643], ["O", 0.7358, 0.6145, 0.7756], ["O", 0.6742, 0.6193, 0.8967], ["O", 0.1637, 0.8451, 0.9629], ["O", 0.242, 0.0399, 0.8217], ["O", 0.1086, 0.4051, 0.6781], ["O", 0.2082, 0.5394, 0.7916], ["O", 0.2978, 0.7965, 0.9179], ["O", 0.908, 0.5748, 0.6935], ["O", 0.7727, 0.2182, 0.9058], ["Ta", 0.6962, 0.113, 0.664], ["Ta", 0.8215, 0.3469, 0.9418], ["O", 0.4654, 0.1432, 0.8996], ["O", 0.184, 0.7038, 0.6828], ["O", 0.9552, 0.7983, 0.7419], ["O", 0.7364, 0.8508, 0.7948], ["O", 0.3557, 0.5016, 0.8663], ["Ta", 0.7536, 0.2761, 0.8072], ["Al", 0.4851, 0.6795, 0.6486], ["Al", 0.3352, 0.2066, 0.8947], ["O", 0.4889, 0.5302, 0.6329], ["O", 0.6996, 0.0829, 0.8046], ["O", 0.4642, 0.5559, 0.7634], ["O", 0.5419, 0.3805, 0.7444], ["O", 0.3565, 0.4363, 0.7061], ["Ta", 0.7014, 0.7153, 0.9332], ["O", 0.0926, 0.2745, 0.735], ["O", 0.0032, 0.1956, 0.898], ["O", 0.8424, 0.997, 0.7455], ["Ta", 0.0519, 0.7569, 0.71], ["O", 0.9238, 0.4599, 0.8163], ["O", 0.0829, 0.4803, 0.8689], ["O", 0.8063, 0.6776, 0.9629], ["O", 0.0259, 0.0414, 0.9639], ["O", 0.3131, 0.6522, 0.632], ["O", 0.1957, 0.3394, 0.9651]]}, "structure_after_r2scan": {"lattice_angstrom": [[9.228, 5.328, 0.0], [-9.228, 5.328, 0.0], [0.0, 0.0, 45.95]], "sites_fractional": [["Si", 0.9976, 0.4999, 0.5972], ["Si", 0.1681, 0.8385, 0.5969], ["Si", 0.0003, 0.0031, 0.5964], ["Si", 0.166, 0.3332, 0.5942], ["Si", 0.3271, 0.6633, 0.5958], ["Si", 0.3343, 0.1673, 0.5964], ["Si", 0.4979, 0.5031, 0.5977], ["Si", 0.6634, 0.8321, 0.5979], ["Si", 0.5073, 0.0049, 0.5975], ["Si", 0.6662, 0.335, 0.5947], ["Si", 0.8313, 0.6625, 0.598], ["Si", 0.8354, 0.1692, 0.595], ["C", 0.1636, 0.6681, 0.5837], ["C", 0.3375, 0.0017, 0.5833], ["C", 0.1673, 0.1665, 0.5821], ["C", 0.3322, 0.5007, 0.5821], ["C", 0.4971, 0.8325, 0.5837], ["C", 0.4986, 0.3359, 0.5834], ["C", 0.6677, 0.6676, 0.5839], ["C", 0.8311, 0.9988, 0.5834], ["C", 0.6688, 0.1691, 0.5821], ["C", 0.8343, 0.501, 0.5824], ["C", 0.9979, 0.8334, 0.5843], ["C", 0.0, 0.3362, 0.5821], ["Si", 0.166, 0.6668, 0.5419], ["Si", 0.3345, 0.0001, 0.542], ["Si", 0.1669, 0.1663, 0.5414], ["Si", 0.3336, 0.5001, 0.5414], ["Si", 0.4992, 0.8331, 0.5421], ["Si", 0.4993, 0.334, 0.5419], ["Si", 0.6671, 0.6668, 0.5423], ["Si", 0.8325, 0.9989, 0.5419], ["Si", 0.6668, 0.1668, 0.5414], ["Si", 0.8339, 0.5004, 0.5416], ["Si", 0.999, 0.833, 0.5423], ["Si", 0.9996, 0.3342, 0.5413], ["C", 0.1667, 0.5, 0.528], ["C", 0.3333, 0.8333, 0.528], ["C", 0.1667, 1.0, 0.528], ["C", 0.3333, 0.3333, 0.528], ["C", 0.5, 0.6667, 0.528], ["C", 0.5, 0.1667, 0.528], ["C", 0.6667, 0.5, 0.528], ["C", 0.8333, 0.8333, 0.528], ["C", 0.6667, 1.0, 0.528], ["C", 0.8333, 0.3333, 0.528], ["C", 0.0, 0.6667, 0.528], ["C", 0.0, 0.1667, 0.528], ["Si", 0.1667, 0.5, 0.4868], ["Si", 0.3333, 0.8333, 0.4868], ["Si", 0.1667, 1.0, 0.4868], ["Si", 0.3333, 0.3333, 0.4868], ["Si", 0.5, 0.6667, 0.4868], ["Si", 0.5, 0.1667, 0.4868], ["Si", 0.6667, 0.5, 0.4868], ["Si", 0.8333, 0.8333, 0.4868], ["Si", 0.6667, 1.0, 0.4868], ["Si", 0.8333, 0.3333, 0.4868], ["Si", 0.0, 0.6667, 0.4868], ["Si", 0.0, 0.1667, 0.4868], ["C", 0.1667, 0.6667, 0.4731], ["C", 0.3333, 0.0, 0.4731], ["C", 0.1667, 0.1667, 0.4731], ["C", 0.3333, 0.5, 0.4731], ["C", 0.5, 0.8333, 0.4731], ["C", 0.5, 0.3333, 0.4731], ["C", 0.6667, 0.6667, 0.4731], ["C", 0.8333, 0.0, 0.4731], ["C", 0.6667, 0.1667, 0.4731], ["C", 0.8333, 0.5, 0.4731], ["C", 0.0, 0.8333, 0.4731], ["C", 0.0, 0.3333, 0.4731], ["Si", 0.1667, 0.6667, 0.432], ["Si", 0.3333, 0.0, 0.432], ["Si", 0.1667, 0.1667, 0.432], ["Si", 0.3333, 0.5, 0.432], ["Si", 0.5, 0.8333, 0.432], ["Si", 0.5, 0.3333, 0.432], ["Si", 0.6667, 0.6667, 0.432], ["Si", 0.8333, 0.0, 0.432], ["Si", 0.6667, 0.1667, 0.432], ["Si", 0.8333, 0.5, 0.432], ["Si", 0.0, 0.8333, 0.432], ["Si", 0.0, 0.3333, 0.432], ["C", 1.0, 0.5, 0.4184], ["C", 0.1667, 0.8333, 0.4184], ["C", 0.0, 0.0, 0.4184], ["C", 0.1667, 0.3333, 0.4184], ["C", 0.3333, 0.6667, 0.4184], ["C", 0.3333, 0.1667, 0.4184], ["C", 0.5, 0.5, 0.4184], ["C", 0.6667, 0.8333, 0.4184], ["C", 0.5, 1.0, 0.4184], ["C", 0.6667, 0.3333, 0.4184], ["C", 0.8333, 0.6667, 0.4184], ["C", 0.8333, 0.1667, 0.4184], ["Si", 1.0, 0.5, 0.3772], ["Si", 0.1667, 0.8333, 0.3772], ["Si", 0.0, 0.0, 0.3772], ["Si", 0.1667, 0.3333, 0.3772], ["Si", 0.3333, 0.6667, 0.3772], ["Si", 0.3333, 0.1667, 0.3772], ["Si", 0.5, 0.5, 0.3772], ["Si", 0.6667, 0.8333, 0.3772], ["Si", 0.5, 1.0, 0.3772], ["Si", 0.6667, 0.3333, 0.3772], ["Si", 0.8333, 0.6667, 0.3772], ["Si", 0.8333, 0.1667, 0.3772], ["C", 0.1667, 0.6667, 0.3635], ["C", 0.3333, 0.0, 0.3635], ["C", 0.1667, 0.1667, 0.3635], ["C", 0.3333, 0.5, 0.3635], ["C", 0.5, 0.8333, 0.3635], ["C", 0.5, 0.3333, 0.3635], ["C", 0.6667, 0.6667, 0.3635], ["C", 0.8333, 0.0, 0.3635], ["C", 0.6667, 0.1667, 0.3635], ["C", 0.8333, 0.5, 0.3635], ["C", 0.0, 0.8333, 0.3635], ["C", 0.0, 0.3333, 0.3635], ["H", 0.1667, 0.6667, 0.3402], ["H", 0.3333, 0.0, 0.3402], ["H", 0.1667, 0.1667, 0.3402], ["H", 0.3333, 0.5, 0.3402], ["H", 0.5, 0.8333, 0.3402], ["H", 0.5, 0.3333, 0.3402], ["H", 0.6667, 0.6667, 0.3402], ["H", 0.8333, 0.0, 0.3402], ["H", 0.6667, 0.1667, 0.3402], ["H", 0.8333, 0.5, 0.3402], ["H", 0.0, 0.8333, 0.3402], ["H", 0.0, 0.3333, 0.3402], ["Si", 1.0, 0.499, 0.9997], ["Si", 0.1656, 0.8341, 0.9985], ["Si", 0.0046, 0.0057, 0.9984], ["Si", 0.1717, 0.3309, 0.0008], ["Si", 0.333, 0.6614, 0.001], ["Si", 0.3349, 0.1658, 0.0004], ["Si", 0.5018, 0.5, 0.9996], ["Si", 0.6639, 0.8308, 0.9999], ["Si", 0.4969, 0.9935, 0.0003], ["Si", 0.6659, 0.3305, 0.0013], ["Si", 0.8298, 0.6675, 0.9994], ["Si", 0.833, 0.1662, 0.9994], ["C", 0.1662, 0.6661, 0.0124], ["C", 0.333, 0.9976, 0.0134], ["C", 0.1684, 0.1658, 0.0149], ["C", 0.3349, 0.4978, 0.0145], ["C", 0.4987, 0.8298, 0.0143], ["C", 0.5021, 0.334, 0.0135], ["C", 0.6658, 0.6664, 0.014], ["C", 0.8329, 0.9993, 0.0121], ["C", 0.665, 0.163, 0.0135], ["C", 0.8337, 0.5008, 0.013], ["C", 0.9988, 0.8338, 0.0122], ["C", 0.0019, 0.3326, 0.0128], ["Si", 0.1663, 0.6666, 0.0543], ["Si", 0.3329, 0.9993, 0.0545], ["Si", 0.1668, 0.1662, 0.055], ["Si", 0.3339, 0.4994, 0.0551], ["Si", 0.4998, 0.8325, 0.055], ["Si", 0.5002, 0.3336, 0.0547], ["Si", 0.6663, 0.6666, 0.0548], ["Si", 0.8333, 0.9999, 0.0541], ["Si", 0.666, 0.1655, 0.0547], ["Si", 0.8335, 0.5006, 0.0545], ["Si", 0.9998, 0.8337, 0.054], ["Si", 0.0004, 0.333, 0.0544], ["C", 0.1667, 0.5, 0.0684], ["C", 0.3333, 0.8333, 0.0684], ["C", 0.1667, 1.0, 0.0684], ["C", 0.3333, 0.3333, 0.0684], ["C", 0.5, 0.6667, 0.0684], ["C", 0.5, 0.1667, 0.0684], ["C", 0.6667, 0.5, 0.0684], ["C", 0.8333, 0.8333, 0.0684], ["C", 0.6667, 1.0, 0.0684], ["C", 0.8333, 0.3333, 0.0684], ["C", 0.0, 0.6667, 0.0684], ["C", 0.0, 0.1667, 0.0684], ["Si", 0.1667, 0.5, 0.1096], ["Si", 0.3333, 0.8333, 0.1096], ["Si", 0.1667, 1.0, 0.1096], ["Si", 0.3333, 0.3333, 0.1096], ["Si", 0.5, 0.6667, 0.1096], ["Si", 0.5, 0.1667, 0.1096], ["Si", 0.6667, 0.5, 0.1096], ["Si", 0.8333, 0.8333, 0.1096], ["Si", 0.6667, 1.0, 0.1096], ["Si", 0.8333, 0.3333, 0.1096], ["Si", 0.0, 0.6667, 0.1096], ["Si", 0.0, 0.1667, 0.1096], ["C", 0.1667, 0.6667, 0.1233], ["C", 0.3333, 0.0, 0.1233], ["C", 0.1667, 0.1667, 0.1233], ["C", 0.3333, 0.5, 0.1233], ["C", 0.5, 0.8333, 0.1233], ["C", 0.5, 0.3333, 0.1233], ["C", 0.6667, 0.6667, 0.1233], ["C", 0.8333, 0.0, 0.1233], ["C", 0.6667, 0.1667, 0.1233], ["C", 0.8333, 0.5, 0.1233], ["C", 0.0, 0.8333, 0.1233], ["C", 0.0, 0.3333, 0.1233], ["Si", 0.1667, 0.6667, 0.1644], ["Si", 0.3333, 0.0, 0.1644], ["Si", 0.1667, 0.1667, 0.1644], ["Si", 0.3333, 0.5, 0.1644], ["Si", 0.5, 0.8333, 0.1644], ["Si", 0.5, 0.3333, 0.1644], ["Si", 0.6667, 0.6667, 0.1644], ["Si", 0.8333, 0.0, 0.1644], ["Si", 0.6667, 0.1667, 0.1644], ["Si", 0.8333, 0.5, 0.1644], ["Si", 0.0, 0.8333, 0.1644], ["Si", 0.0, 0.3333, 0.1644], ["C", 1.0, 0.5, 0.178], ["C", 0.1667, 0.8333, 0.178], ["C", 0.0, 0.0, 0.178], ["C", 0.1667, 0.3333, 0.178], ["C", 0.3333, 0.6667, 0.178], ["C", 0.3333, 0.1667, 0.178], ["C", 0.5, 0.5, 0.178], ["C", 0.6667, 0.8333, 0.178], ["C", 0.5, 1.0, 0.178], ["C", 0.6667, 0.3333, 0.178], ["C", 0.8333, 0.6667, 0.178], ["C", 0.8333, 0.1667, 0.178], ["Si", 1.0, 0.5, 0.2192], ["Si", 0.1667, 0.8333, 0.2192], ["Si", 0.0, 0.0, 0.2192], ["Si", 0.1667, 0.3333, 0.2192], ["Si", 0.3333, 0.6667, 0.2192], ["Si", 0.3333, 0.1667, 0.2192], ["Si", 0.5, 0.5, 0.2192], ["Si", 0.6667, 0.8333, 0.2192], ["Si", 0.5, 1.0, 0.2192], ["Si", 0.6667, 0.3333, 0.2192], ["Si", 0.8333, 0.6667, 0.2192], ["Si", 0.8333, 0.1667, 0.2192], ["C", 0.1667, 0.6667, 0.2329], ["C", 0.3333, 0.0, 0.2329], ["C", 0.1667, 0.1667, 0.2329], ["C", 0.3333, 0.5, 0.2329], ["C", 0.5, 0.8333, 0.2329], ["C", 0.5, 0.3333, 0.2329], ["C", 0.6667, 0.6667, 0.2329], ["C", 0.8333, 0.0, 0.2329], ["C", 0.6667, 0.1667, 0.2329], ["C", 0.8333, 0.5, 0.2329], ["C", 0.0, 0.8333, 0.2329], ["C", 0.0, 0.3333, 0.2329], ["H", 0.1667, 0.6667, 0.2562], ["H", 0.3333, 0.0, 0.2562], ["H", 0.1667, 0.1667, 0.2562], ["H", 0.3333, 0.5, 0.2562], ["H", 0.5, 0.8333, 0.2562], ["H", 0.5, 0.3333, 0.2562], ["H", 0.6667, 0.6667, 0.2562], ["H", 0.8333, 0.0, 0.2562], ["H", 0.6667, 0.1667, 0.2562], ["H", 0.8333, 0.5, 0.2562], ["H", 0.0, 0.8333, 0.2562], ["H", 0.0, 0.3333, 0.2562], ["O", 0.7738, 0.9944, 0.8571], ["O", 0.8479, 0.171, 0.6308], ["Ta", 0.3618, 0.6257, 0.766], ["Ta", 0.3895, 0.817, 0.7042], ["O", 0.1191, 0.3038, 0.8341], ["Ta", 0.626, 0.8632, 0.8227], ["O", 0.334, 0.1697, 0.9657], ["O", 0.1952, 0.4652, 0.9182], ["O", 0.8597, 0.0935, 0.6801], ["O", 0.4869, 0.6531, 0.923], ["O", 0.743, 0.2812, 0.6765], ["Ta", 0.2193, 0.0084, 0.6605], ["O", 0.6025, 0.4971, 0.826], ["O", 0.6731, 0.3437, 0.6299], ["O", 0.3043, 0.3097, 0.9169], ["O", 0.2256, 0.8896, 0.877], ["O", 0.5451, 0.0277, 0.6328], ["O", 0.5721, 0.9778, 0.6931], ["O", 0.6406, 0.823, 0.6335], ["Ta", 0.1993, 0.1763, 0.8233], ["O", 0.6009, 0.9357, 0.9087], ["O", 0.8055, 0.8684, 0.9154], ["O", 0.698, 0.2333, 0.8477], ["O", 0.4393, 0.6894, 0.6838], ["O", 0.8297, 0.1838, 0.9634], ["Al", 0.188, 0.4005, 0.713], ["O", 0.9983, 0.5031, 0.634], ["Ta", 0.7966, 0.7702, 0.7585], ["Ta", 0.8013, 0.0252, 0.8959], ["Ta", 0.5533, 0.5364, 0.8642], ["O", 0.2255, 0.5483, 0.7346], ["O", 0.4903, 0.9665, 0.9648], ["O", 0.3448, 0.986, 0.6827], ["Ta", 0.6404, 0.2548, 0.8858], ["O", 0.9827, 0.4852, 0.9632], ["O", 0.1637, 0.1482, 0.6783], ["O", 0.5041, 0.5116, 0.9635], ["Ta", 0.0346, 0.1838, 0.6583], ["Ta", 0.1711, 0.3525, 0.8866], ["O", 0.6072, 0.2733, 0.7922], ["O", 0.1539, 0.3284, 0.6295], ["O", 0.2379, 0.8223, 0.7294], ["Ta", 0.2876, 0.8846, 0.841], ["O", 0.5181, 0.3354, 0.8741], ["Ta", 0.1063, 0.4846, 0.8287], ["Al", 0.3371, 0.4886, 0.9434], ["O", 0.98, 0.7184, 0.9129], ["O", 0.8259, 0.6336, 0.6339], ["Ta", 0.1572, 0.848, 0.921], ["O", 0.173, 0.8559, 0.6324], ["Ta", 0.5589, 0.4241, 0.7871], ["O", 0.4772, 0.9234, 0.8411], ["O", 0.3563, 0.3032, 0.8022], ["O", 0.0506, 0.8664, 0.6848], ["Ta", 0.9575, 0.1467, 0.7631], ["Ta", 0.4659, 0.8213, 0.9369], ["Ta", 0.7808, 0.4755, 0.6607], ["O", 0.8768, 0.2606, 0.7729], ["Ta", 0.541, 0.4815, 0.7179], ["O", 0.1787, 0.6917, 0.8292], ["Al", 0.1901, 0.1647, 0.9463], ["O", 0.3391, 0.6463, 0.9655], ["O", 0.0475, 0.1027, 0.7936], ["O", 0.1889, 0.0436, 0.9172], ["O", 0.0126, 0.0244, 0.6323], ["O", 0.647, 0.8182, 0.9638], ["O", 0.7559, 0.4108, 0.9109], ["O", 0.6302, 0.472, 0.683], ["O", 0.4616, 0.7952, 0.7407], ["O", 0.3304, 0.1553, 0.6318], ["O", 0.6698, 0.6835, 0.7272], ["Al", 0.1529, 0.5508, 0.657], ["O", 0.6783, 0.3262, 0.9651], ["O", 0.4627, 0.7542, 0.7985], ["O", 0.6025, 0.7244, 0.8515], ["O", 0.2322, 0.1867, 0.8647], ["O", 0.7389, 0.5845, 0.7764], ["O", 0.6632, 0.5888, 0.8994], ["O", 0.1613, 0.8354, 0.9631], ["O", 0.2391, 0.0141, 0.8214], ["O", 0.1074, 0.3901, 0.6789], ["O", 0.2115, 0.5078, 0.793], ["O", 0.298, 0.7798, 0.9186], ["O", 0.9151, 0.5604, 0.6928], ["O", 0.7775, 0.1985, 0.9068], ["Ta", 0.6941, 0.1, 0.6635], ["Ta", 0.827, 0.3386, 0.9422], ["O", 0.4655, 0.1188, 0.9017], ["O", 0.1912, 0.6887, 0.6832], ["O", 0.9618, 0.7737, 0.7431], ["O", 0.7417, 0.82, 0.7966], ["O", 0.3606, 0.478, 0.8664], ["Ta", 0.7511, 0.2447, 0.8074], ["Al", 0.4877, 0.6699, 0.6486], ["Al", 0.3383, 0.1846, 0.8954], ["O", 0.4914, 0.5226, 0.6327], ["O", 0.7104, 0.0543, 0.805], ["O", 0.4651, 0.5263, 0.7639], ["O", 0.5441, 0.3549, 0.7442], ["O", 0.3554, 0.4116, 0.707], ["Ta", 0.6869, 0.6899, 0.935], ["O", 0.0873, 0.2464, 0.7346], ["O", 0.0046, 0.172, 0.8978], ["O", 0.8389, 0.9658, 0.747], ["Ta", 0.0597, 0.74, 0.7098], ["O", 0.9199, 0.4268, 0.8174], ["O", 0.0884, 0.4633, 0.8694], ["O", 0.8047, 0.6672, 0.9636], ["O", 0.0252, 0.0357, 0.9638], ["O", 0.3146, 0.6439, 0.6325], ["O", 0.1986, 0.3322, 0.9653]]}, "definitions": "The barrier for holes is the channel's valence edge less the insulator's, and that for electrons is the insulator's conduction edge less the channel's. By our own rule, the glass's valence edge passes over one filled level for every 20 anions, which in oxides usually puts it 0.2 to 0.7 eV under the highest, and with nitrogen can put it further. Its conduction edge passes over up to as many empty levels that are spread over fewer than ten atoms.", "run_times": ["r²SCAN and HSE06 on the channel's crystal (8 atoms): 8 s on 16 vCPUs (Intel Xeon).", "melt, quench and vibrations of the glass with PET-MAD, 6 runs (99 atoms): 953 to 1,958 s each on 4 vCPUs (AMD EPYC, Intel Xeon).", "r²SCAN relaxation of the glass in the DFT code, 6 runs (99 atoms): 158 to 726 s each on 16 vCPUs (AMD EPYC, Intel Xeon).", "levels of the glass in the DFT code, once with HSE06 and twice with dielectric-dependent PBE0, 6 runs (99 atoms): 234 to 569 s each on 16 vCPUs (AMD EPYC, Intel Xeon).", "melt and quench of the insulator on the channel with PET-MAD, 10 runs (279 atoms): 725 to 3,157 s each on 16 vCPUs (AMD EPYC, Intel Xeon).", "r²SCAN relaxation of the stack in the DFT code, 10 runs (375 atoms): 165 to 939 s each on 16 vCPUs (AMD EPYC, Intel Xeon)."]}